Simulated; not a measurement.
{"formula": "Sr2ScMoO6", "space_group": "P2_1/c", "property": "relaxed structure and formation energy", "method": {"name": "r²SCAN+U (U = 2.7 eV on Mo)", "program": "dft", "known_error": "On oxides and halides with a U in our tests, it missed measured formation enthalpies by 0.03 eV per atom and volumes by 1% on average. Its competing phases and elements may have used any of our builds. Put on one zero, their energies agreed within 0.13 meV per atom in nine of ten, but about one magnetic run in fifty ended in another state."}, "notes": ["A learned potential took the relaxation's first steps, and DFT finished it. No distortion of lower symmetry was looked for, except any that an order of spins or orbitals brings, so the crystal may be unstable against one.", "The hull is built from a list of measured and predicted phases of these elements, in the same method. Most of those were relaxed by a learned potential and then loosely by DFT, which in a few left the potential's cell as it was.", "The energies of the metals with a U, and of O₂, F₂ and Cl₂, each have a shift that is fitted to measured formation enthalpies.", "A label such as O1 counts that element's sites, in the structure's order.", "The formation energy is relative to fcc Sr (ferromagnetic in r²SCAN, unlike the real metal; the moments lower that metal by about 8 meV per Sr atom), hcp Sc (ferromagnetic in r²SCAN, unlike the real metal; the moments lower that metal by about 40 meV per Sc atom), Mo's fitted energy and O₂'s fitted energy.", "Our list of phases has no other structure of this formula, so none was compared.", "The gap in r²SCAN+U may be too narrow, but a U on Mo or W can also open a gap in a crystal that is really a metal.", "r²SCAN+U can choose the wrong magnetic order, or give one to a crystal that really has none.", "A U can give moments to a compound with one d electron that really has none, as it does the metal SrVO₃, and VO₂, whose ions really pair."], "caution": "Some of these results are doubtful; see the notes after them.", "structure": {"cell": {"a": 5.652, "b": 5.655, "c": 9.889, "beta": 125.17}, "sites": [["Sr", "4e", 0.2508, 0.0213, 0.7517], ["Sc", "2a", 0, 0, 0], ["Mo", "2d", 0.5, 0, 0.5], ["O", "4e", 0.2085, 0.2055, 0.4759], ["O", "4e", 0.2591, 0.7212, 0.4725], ["O", "4e", 0.3063, 0.008, 0.255]], "relaxed_in": "r²SCAN+U (U = 2.7 eV on Mo)", "before_relaxation": {"source": "a calculated one from the Alexandria database", "space_group": "P2_1/c", "cell": {"a": 5.728, "b": 5.717, "c": 9.955, "beta": 124.91}, "sites": [["Sr", "4e", 0.2454, 0.0236, 0.748], ["Sc", "2a", 0, 0, 0], ["Mo", "2d", 0.5, 0, 0.5], ["O", "4e", 0.1907, 0.2146, 0.4694], ["O", "4e", 0.2652, 0.7308, 0.4709], ["O", "4e", 0.3113, 0.0103, 0.2539]]}}, "values": {"formation_energy_eV_per_atom": -3.117, "energy_above_hull_meV_per_atom": 0, "band_gap_eV": 0.76, "gap_is_direct": false, "least_direct_gap_eV": 0.82, "density_g_per_cm3": 5.3, "volume_Å3_per_atom": 12.92, "magnetic_order": "ferromagnetic", "kind_of_order_is_decided_in_this_method": true, "net_moment_μB_per_formula_unit": 1.0, "dimensions_of_bonding": 3, "is_polar": false, "nearest_neighbours_Å": {"Mo–O": 1.92, "Sc–O": 2.06, "Sr–O": 2.55}, "neighbours": {"Sr": "10 O at 2.55 to 3.12 Å [2 more O at 3.21 to 3.26 Å]", "Sc": "6 O (2 at 2.06, 2 at 2.08 and 2 at 2.13 Å) [ScO₆ octahedron]", "Mo": "6 O (2 at 1.92 and 4 at 2.00 Å) [MoO₆ octahedron]", "O1": "1 Mo at 1.92 Å, 1 Sc at 2.13 Å (Mo–O–Sc 162°) and 3 Sr (1 at 2.59, 1 at 2.80 and 1 at 2.82 Å)", "O2": "1 Mo at 2.00 Å, 1 Sc at 2.06 Å (Mo–O–Sc 160°) and 3 Sr (1 at 2.56, 1 at 2.77 and 1 at 2.83 Å)", "O3": "1 Mo at 2.00 Å, 1 Sc at 2.08 Å (Mo–O–Sc 163°) and 4 Sr (2 at 2.55 to 2.68 and 2 at 3.01 to 3.12 Å)"}, "shortest_distances_of_other_pairs_Å": {"Sr–Mo": 3.37, "Sr–Sc": 3.39, "Sr–Sr": 3.99, "Sc–Mo": 4.0}, "lowest_mixture_of_other_formulas": [{"formula": "Sr3Sc2MoO9", "space_group": "C2/m", "share_of_atoms": 0.75, "formation_energy_eV_per_atom": -3.243, "structure_is_by_analogy": true}, {"formula": "SrMoO3", "space_group": "P-1", "share_of_atoms": 0.25, "formation_energy_eV_per_atom": -2.637, "structure_is_from": "the Materials Project"}], "energy_above_that_mixture_meV_per_atom": -25}, "notes_on_the_results": {"notes": ["Through its 10 O, Sr shares faces with 2 Sr, 2 Sc and 2 Mo, edges with 4 Sr, 2 Sc and 2 Mo, and corners with 8 Sr. Through its 6 O, Sc shares faces with 4 Sr, edges with 4 Sr, and corners with 6 Mo. Through its 6 O, Mo shares faces with 4 Sr, edges with 4 Sr, and corners with 6 Sc.", "The relaxed crystal is itself among the listed phases, one from Alexandria.", "Occupations of the d shells' natural orbitals, out of 1 for each spin, with U = 2.7 eV on Mo: Mo, majority 0.96, 0.41, 0.38, 0.36, 0.33 and minority 0.38, 0.37, 0.29 × 2, 0.24.", "The electrons with a U may settle in several states, and this is the lowest that a search found in this cell.", "The band gap is indirect, from the zone-boundary point k = (0.5, 0, −1) to Γ. Both edges of the gap belong to the majority spin. The least direct gap within one spin lies at a point near k = (0, 0, 0.47). Here k is in the reciprocal axes of the conventional cell."]}, "run_times": {"relaxation_and_ground_state": ["The learned potential PET-MAD, first guess at the structure, which DFT may not use (20 atoms): 14 s on 4 vCPUs (Intel Xeon).", "r²SCAN+U single point, 5 runs (20 atoms): from 15 s (72 k-points, light settings) to 27 s (36 k-points, spin-polarised) on 4 vCPUs (AMD EPYC), summing to 1.7 min.", "r²SCAN+U single point, 16 runs (spin-polarised): from 10 s (20 atoms, 72 k-points, light settings) to 2.0 min (40 atoms, 80 k-points) on 16 vCPUs (AMD EPYC), summing to 8.6 min.", "r²SCAN+U search for the lowest filling of the orbitals, 2 runs (20 atoms, 12 k-points, spin-polarised, light settings): 25 s to 3.6 min each on 4 vCPUs (AMD EPYC).", "r²SCAN+U relaxation (20 atoms, 72 k-points, spin-polarised, 14 steps): 57 s on 16 vCPUs (AMD EPYC).", "r²SCAN+U single point with band energies, 3 runs (20 atoms, 160 k-points, spin-polarised): from 25 s (bands at 10 k-points) to 37 s (bands at 161 k-points) on 16 vCPUs (AMD EPYC), summing to 93 s.", "Together these used 3.4 vCPU-hours."]}}